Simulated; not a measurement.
{"formula": "PbSiO3", "space_group": "P2/c", "property": "relaxed structure and ground state", "method": {"name": "B3LYP", "program": "dft", "in_general": "The crystal is relaxed with density functional theory in a plane-wave PAW code, using B3LYP, a hybrid functional that was fitted to molecules, with a fifth of exact exchange, with spin. DFT starts from a learned potential's guess (PET-MAD or PET-OMat) where that lies near the starting structure, and from the starting structure too where the guess goes far. A few collinear magnetic orders are tried wherever a moment survives, and the relaxation keeps the starting symmetry unless such an order lowers it. All this is at 0 K, for perfectly ordered crystals, without zero-point energy, spin–orbit coupling, a Hubbard U or long-range dispersion forces. Here r²SCAN relaxes each crystal first and searches its magnetic orders. B3LYP then relaxes it again on a coarser k-mesh, and its energy is corrected to the usual mesh by the change that r²SCAN shows between the two. In HSE06, where we tested it, that leaves an error of about 2 meV per atom in an insulator, and up to 20 in a metal. Where both functionals give a crystal no moments and a gap of over 0.15 eV, and r²SCAN shows that the coarser mesh displaces its structure, that is corrected in the same way.", "caveats": ["Spin–orbit coupling, which is left out, may narrow this gap. In our tests on 186 insulators with lead, pooled over methods from PBE and r²SCAN to hybrids and G₀W₀, it took 0.3 eV off the gap in the median, and up to 1.4."]}, "values": {"volume_Å3_per_atom": 15.9, "density_g_per_cm3": 5.92, "formation_energy_eV_per_atom": -2.357, "band_gap_eV": 4.7, "least_direct_gap_eV": 4.75, "magnetic_order": "none"}, "structure": {"cell": {"a": 11.474, "b": 7.204, "c": 13.304, "beta": 119.83}, "sites": [["Pb", "4g", 0.1327, 0.4523, 0.1812], ["Pb", "4g", 0.2042, 0.1852, 0.8952], ["Pb", "4g", 0.4268, 0.1232, 0.3393], ["Si", "4g", 0.1379, 0.093, 0.6028], ["Si", "4g", 0.2474, 0.3202, 0.4604], ["Si", "4g", 0.4656, 0.3646, 0.8457], ["O", "2a", 0, 0, 0], ["O", "2f", 0.5, 0.7286, 0.25], ["O", "4g", 0.1065, 0.2123, 0.6918], ["O", "4g", 0.1462, 0.4643, 0.3611], ["O", "4g", 0.1793, 0.2551, 0.5379], ["O", "4g", 0.2462, 0.0696, 0.1618], ["O", "4g", 0.2747, 0.1401, 0.4022], ["O", "4g", 0.3657, 0.46, 0.2912], ["O", "4g", 0.3875, 0.4305, 0.5461], ["O", "4g", 0.4031, 0.2027, 0.8899]], "relaxed_in": "B3LYP", "starting_structure": "a measured one from the Crystallography Open Database", "before_relaxation": {"space_group": "P2/c", "cell": {"a": 11.23, "b": 7.08, "c": 12.951, "beta": 119.57}, "sites": [["Pb", "4g", 0.1292, 0.4333, 0.1739], ["Pb", "4g", 0.199, 0.1959, 0.9001], ["Pb", "4g", 0.4373, 0.1143, 0.3469], ["Si", "4g", 0.1378, 0.093, 0.6086], ["Si", "4g", 0.2494, 0.3176, 0.4616], ["Si", "4g", 0.4641, 0.3746, 0.8461], ["O", "2a", 0, 0, 0], ["O", "2f", 0.5, 0.7249, 0.25], ["O", "4g", 0.1005, 0.2065, 0.6964], ["O", "4g", 0.1399, 0.4503, 0.3538], ["O", "4g", 0.1842, 0.2542, 0.5424], ["O", "4g", 0.2501, 0.0735, 0.171], ["O", "4g", 0.289, 0.1272, 0.4159], ["O", "4g", 0.3626, 0.4442, 0.2868], ["O", "4g", 0.3838, 0.4403, 0.5419], ["O", "4g", 0.3999, 0.2125, 0.8929]]}}, "measured": ["Measured at an unlisted temperature: a = 11.230 Å, b = 7.080 Å, c = 12.951 Å and β = 119.57° (Boucher and Peacor, Zeitschrift für Kristallographie 126, 98, 1968; COD 9008141). The relaxed volume is 6.5% larger. In the measured cell, the relaxed fractional coordinates put every atom within 0.20 Å of its measured place."], "notes_on_the_results": {"notes": ["Relaxed PbSiO₃: space group P2/c, 60 atoms in the primitive cell, 15.90 Å³ per atom, 5.92 g/cm³", "Neighbours: Pb1 has 4 O (2 at 2.32, 1 at 2.45 and 1 at 2.96 Å) [PbO₃ trigonal pyramid; 2 more O at 3.06 to 3.11 Å]. Pb2 has 4 O at 2.32 to 2.59 Å [PbO₄, all to one side, with angles of 75 to 169°]. Pb3 has 4 O at 2.27 to 2.52 Å [PbO₄, all to one side, with angles of 75 to 157°]. Si1, Si2 and Si3 have 4 O at 1.60 to 1.66 Å [SiO₄ tetrahedron, angles 103 to 115°]. O1 has 2 Si at 1.63 Å (180° apart). O2, O5 and O9 have 2 Si at 1.64 to 1.66 Å (132 to 151° apart). O3, O7, O8 and O10 have 1 Si at 1.62 to 1.64 Å and 2 Pb at 2.28 to 2.52 Å. O4 has 1 Si at 1.63 Å and 3 Pb (1 at 2.32, 1 at 2.59 and 1 at 2.96 Å). O6 has 1 Si at 1.60 Å and 1 Pb at 2.27 Å (Si–O–Pb 136°). The shortest Si–Si distance is 3.02 Å, Pb–Si 3.40 Å and Pb–Pb 3.53 Å.", "Formation energy: −2.357 eV per atom, from fcc Pb (space group Fm-3m), Si (space group Fd-3m) and O₂ molecules.", "Magnetism: no moments.", "r²SCAN had relaxed the crystal to 14.97 Å³ per atom.", "Band gap (B3LYP): 4.70 eV, indirect, from a point near k = (0.07, 0.5, −0.47) to the zone-boundary point k = (0, 0.5, 0). At their nearest, the two edges' k-points lie 0.24 Å⁻¹ apart. The least direct gap is 4.75 eV, at a point near k = (0.02, 0.5, −0.15). Spin–orbit coupling, which is left out, may narrow this gap. In our tests on 186 insulators with lead, pooled over methods from PBE and r²SCAN to hybrids and G₀W₀, it took 0.3 eV off the gap in the median, and up to 1.4. On this structure r²SCAN's gap is 3.55 eV, and its least direct gap is 3.59 eV. Here k is in the reciprocal axes of the conventional cell."]}, "run_times": {"this_calculation": ["The learned potential PET-MAD, first guess at the structure, which DFT may not use (60 atoms): 14 s on 4 vCPUs (Intel Xeon).", "r²SCAN single point, 4 runs (60 atoms): from 12 s (9 k-points) to 93 s (48 k-points) on 16 vCPUs, summing to 3.0 min.", "r²SCAN relaxation (60 atoms, 12 k-points, 6 steps): 63 s on 16 vCPUs (Intel Xeon).", "B3LYP relaxation (60 atoms, 9 k-points, 9 steps): 2.1 min on 32 vCPUs (AMD EPYC).", "r²SCAN single point with band energies, 3 runs (60 atoms, 12 k-points): from 29 s (bands at 33 k-points) to 43 s (bands at 50 k-points) on 16 vCPUs (Intel Xeon), summing to 1.9 min.", "B3LYP single point with band energies (60 atoms, 9 k-points, bands at 3 k-points): 39 s on 32 vCPUs (AMD EPYC).", "Together these used 3.1 vCPU-hours."]}}